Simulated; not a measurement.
{"formula": "Rh2CuZn6", "space_group": "C2/m", "property": "relaxed structure and formation energy", "method": {"name": "r²SCAN", "program": "dft", "known_error": "On alloys and other crystals with few anions or none in our tests, it missed measured formation enthalpies by 0.05 eV per atom and volumes by 1.5% on average. Its competing phases and elements may have used any of our builds. Put on one zero, their energies agreed within 0.13 meV per atom in nine of ten, but about one magnetic run in fifty ended in another state."}, "notes": ["A learned potential took the relaxation's first steps, and DFT finished it. No distortion of lower symmetry was looked for, except any that an order of spins or orbitals brings, so the crystal may be unstable against one.", "The hull is built from a list of measured and predicted phases of these elements, in the same method. Most of those were relaxed by a learned potential and then loosely by DFT, which in a few left the potential's cell as it was.", "In our tests the cohesive energies of 22 transition metals missed by 0.4 eV per atom on average, and a compound carries its elements' errors in proportion.", "The states at the Fermi level are averaged over about 0.1 eV.", "A label such as Zn1 counts that element's sites, in the structure's order.", "The formation energy is relative to fcc Rh, fcc Cu and hcp Zn.", "Our list of phases has no other structure of this formula, so none was compared."], "values": {"formation_energy_eV_per_atom": -0.255, "energy_above_hull_meV_per_atom": 95, "cohesive_energy_eV_per_atom": 2.88, "band_gap_eV": 0.0, "states_at_fermi_level_per_eV_per_atom": 0.32, "unenhanced_sommerfeld_coefficient_mJ_per_K2_per_mol_of_atoms": 0.77, "density_g_per_cm3": 9.08, "volume_Å3_per_atom": 13.44, "magnetic_order": "none", "dimensions_of_bonding": 3, "is_polar": false, "nearest_neighbours_Å": {"Cu–Zn": 2.56, "Zn–Zn": 2.56, "Rh–Zn": 2.58}, "neighbours": {"Rh": "9 Zn at 2.58 to 2.67 Å, 2 Cu at 2.68 Å and 1 Rh at 2.84 Å [cuboctahedron]", "Cu": "8 Zn (4 at 2.56, 2 at 2.64 and 2 at 2.70 Å) and 4 Rh at 2.68 Å [cuboctahedron]", "Zn1": "7 Zn at 2.56 to 2.81 Å, 4 Rh (2 at 2.65 and 2 at 2.67 Å) and 1 Cu at 2.70 Å [cuboctahedron]", "Zn2": "3 Rh (2 at 2.58 and 1 at 2.64 Å), 1 Cu at 2.64 Å and 8 Zn at 2.67 to 2.79 Å [cuboctahedron]", "Zn3": "2 Cu at 2.56 Å, 2 Rh at 2.62 and 2.63 Å and 8 Zn at 2.67 to 2.81 Å [cuboctahedron]"}, "shortest_distances_of_other_pairs_Å": {"Cu–Cu": 3.69}, "lowest_mixture_of_other_formulas": [{"formula": "RhZn3", "space_group": "I4/mmm", "share_of_atoms": 0.615, "formation_energy_eV_per_atom": -0.386, "structure_is_from": "Alexandria"}, {"formula": "RhCuZn2", "space_group": "P4/mmm", "share_of_atoms": 0.274, "formation_energy_eV_per_atom": -0.36, "structure_is_from": "OQMD"}, {"formula": "Cu5Zn8", "space_group": "I-43m", "share_of_atoms": 0.111, "formation_energy_eV_per_atom": -0.126, "structure_is_from": "the Materials Project"}], "energy_above_that_mixture_meV_per_atom": 95}, "structure": {"cell": {"a": 11.279, "b": 3.695, "c": 6.146, "beta": 109.16}, "sites": [["Rh", "4i", 0.4373, 0, 0.6661], ["Cu", "2a", 0, 0, 0], ["Zn", "4i", 0.105, 0, 0.6641], ["Zn", "4i", 0.2209, 0, 0.3274], ["Zn", "4i", 0.3437, 0, 0.0041]], "relaxed_in": "r²SCAN", "before_relaxation": {"source": "a calculated one from the Alexandria database", "space_group": "C2/m", "cell": {"a": 11.564, "b": 3.744, "c": 6.2, "beta": 109.3}, "sites": [["Rh", "4i", 0.4371, 0, 0.6648], ["Cu", "2a", 0, 0, 0], ["Zn", "4i", 0.1039, 0, 0.6653], ["Zn", "4i", 0.2204, 0, 0.3283], ["Zn", "4i", 0.3436, 0, 0.0039]]}}, "notes_on_the_results": {"notes": ["No lower state came from starting with parallel or opposed spins."]}, "run_times": {"relaxation_and_ground_state": ["The learned potential PET-MAD, first guess at the structure, which DFT may not use (9 atoms): 12 s on 4 vCPUs (AMD EPYC).", "r²SCAN single point, 7 runs (9 atoms): from 9 s (72 k-points, spin-polarised) to 24 s (270 k-points, spin-polarised, light settings) on 4 vCPUs (AMD EPYC), summing to 1.7 min.", "r²SCAN single point, 5 runs: from 11 s (9 atoms, 784 k-points) to 22 s (18 atoms, 144 k-points, spin-polarised, light settings) on 16 vCPUs (AMD EPYC), summing to 80 s.", "r²SCAN relaxation, 2 runs (9 atoms): 11 s (300 k-points, 6 steps) and 23 s (784 k-points, 7 steps) on 16 vCPUs (AMD EPYC).", "r²SCAN single point with band energies (9 atoms, 432 k-points, bands at 465 k-points): 12 s on 16 vCPUs (AMD EPYC).", "Together these used 41 vCPU-minutes."]}}